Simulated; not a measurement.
{"formula": "Ti5Ru4Cu", "space_group": "P4/mmm", "property": "plasma frequency and Fermi velocity", "method": {"name": "r²SCAN", "program": "The DFT code and BoltzTraP2 26.3.1", "known_error": "In our tests on 28 metals, its plasma frequencies missed the measured ones by 13% in the median and were mostly too high, most of all in the magnets Fe and FeSn, at 1.7 and 2.6 times the measured."}, "notes": ["BoltzTraP2 interpolated the bands from 2384 irreducible k-points. The sums over the Fermi surface are at 300 K, without spin–orbit coupling. The plasma frequency is Drude's, unscreened. All electrons are taken to have one mean free path λ, which isn't calculated. Correlations that make electrons heavier are left out."], "values": {"plasma_frequency_eV": 3.59, "rms_fermi_velocity_1e5_m_per_s": 3.79, "resistivity_times_mean_free_path_1e-16_ohm_m2": 16.7, "lowest_plasma_frequency_eV": 2.88, "highest_plasma_frequency_eV": 3.9, "resistivity_times_mean_free_path_along_best_axis_1e-16_ohm_m2": 14.5, "resistivity_times_mean_free_path_along_worst_axis_1e-16_ohm_m2": 24.0}, "structure": {"cell": {"a": 3.066, "c": 15.311}, "sites": [["Ti", "1a", 0, 0, 0], ["Ti", "2g", 0, 0, 0.2001], ["Ti", "2g", 0, 0, 0.3997], ["Ru", "2h", 0.5, 0.5, 0.1002], ["Ru", "2h", 0.5, 0.5, 0.3012], ["Cu", "1d", 0.5, 0.5, 0.5]], "relaxed_in": "r²SCAN", "starting_structure": "a calculated one from the Alexandria database"}, "ground_state": {"method": "r²SCAN", "program": "dft", "energy_above_hull_meV_per_atom": 29, "magnetic_order": "none"}, "notes_on_the_results": {"notes": ["The plasma frequency is 3.90 eV in the ab plane and 2.88 along c, with a root mean square of 3.59. On their own k-mesh, these sums have 0.50 states per eV and atom at the Fermi level.", "The resistivity times λ is 14.5 × 10⁻¹⁶ Ω m² in the ab plane and 24.0 along c, with a harmonic mean of 16.7."]}, "run_times": {"this_property": ["r²SCAN single point with band energies (10 atoms, 324 k-points, bands at 63 k-points): 21 s on 4 vCPUs (AMD EPYC).", "r²SCAN single point with band energies, 9 runs (10 atoms, 324 k-points): from 9 s (bands at 144 k-points) to 23 s (bands at 1,192 k-points) on 16 vCPUs (AMD EPYC), summing to 2.5 min.", "BoltzTraP2, band interpolation and Boltzmann transport, 5 runs (10 atoms): from 6 s (6 bands, 63 irreducible k-points) to 54 s (8 bands, 2,384 irreducible k-points) on 4 vCPUs (Intel Xeon), summing to 87 s.", "Together these used 48 vCPU-minutes."]}}